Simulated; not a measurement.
{"formula": "AgZnGaTe3", "space_group": "Cm", "property": "point defect", "of": {"defect": "Zn on Ga's site"}, "method": {"name": "r²SCAN+rVV10 supercell at one k-point, searched from several starting structures in PBEsol, corrected for its size, and set against HSE06's band edges", "program": "VASP 6.6.1, with our DFT code for the band edges and the permittivity, and pydefect 0.10.1 for the correction", "known_error": "This sort of defect wasn't checked systematically, but donors' levels deeper than 0.1 eV were 0.4 eV from measured ones on average, and anion vacancies' 0.6 eV; formation energies were 0.5 eV off for Schottky and Frenkel pairs, nearly all in halides, and a like calculation of neutral oxygen vacancies was 0.8 eV off."}, "notes": ["Charges from +1 to −1 were calculated, in a supercell of 48 atoms whose images lie 10.7 Å apart. There, at one mean-value k-point, away from Γ, VASP relaxed seven defect structures with PBEsol, and then, with r²SCAN+rVV10, the best at each charge that the defect held. A relaxation stops, often at its first step in the second functional, once it is predicted to gain under 4 meV more in the first or 8 meV in the second, and that gain is counted. One that runs out of steps may have up to 50 meV left. The size correction (after Kumagai and Oba) uses a static permittivity of 10.5 to 11.2 by axis, from our DFT code's perturbation theory with r²SCAN. That functional gives this crystal a direct gap of only 0.53 eV, so the permittivity is a rough one, from a coarse k-mesh that avoids the points of high symmetry.", "Only the nearest neighbours are listed, so longer bonds may be left out.", "The remaining notes are on the crystal's structure and ground state.", "r²SCAN+rVV10 puts Cu's and Ag's filled d levels too high, so such a compound's gap is typically 0.6 to 1.1 eV too narrow, and can close.", "With spin–orbit coupling a gap in r²SCAN+rVV10 is usually too narrow, so it needn't be nearer the real one than the gap without."], "caution": "Some of these results are doubtful; see the notes after them.", "values": {"host_band_gap_eV": 0.98, "stable_charges": [0, -1], "transition_levels": [{"charges": "0/-1", "above_valence_band_eV": 0.03, "below_conduction_band_eV": 0.94, "kind": "shallow acceptor"}], "formation_energy_with_fermi_level_at_valence_band_top_eV": {"0": 0.31, "-1": 0.34}, "formation_energy_with_fermi_level_in_mid_gap_eV": -0.14, "growth_for_these_energies": {"favours_the_defect": "most", "chemical_potentials_from_elements_at_0_K_eV": {"Zn": -1.07, "Ga": -1.08}, "in_equilibrium_with": ["the phases into which the crystal would decompose, in its place", "elemental Te", "solid ZnTe from the Materials Project", "solid AgGaTe₂ from the Materials Project", "solid Ag₂Te from the Materials Project"]}, "opposite_growth": {"chemical_potentials_from_elements_at_0_K_eV": {"Zn": -0.72, "Ga": -0.51}, "in_equilibrium_with": ["the phases into which the crystal would decompose, in its place", "elemental Ag", "solid ZnTe from the Materials Project", "solid AgGaTe₂ from the Materials Project", "solid ZnGa₂Te₄ from the Materials Project"], "adds_to_formation_energy_eV": 0.23}}, "structure": {"cell": {"a": 14.475, "b": 4.325, "c": 6.264, "beta": 115.54}, "sites": [["Ag", "2a", 0, 0, 0], ["Zn", "2a", 0.3327, 0, 0.3272], ["Ga", "2a", 0.6645, 0, 0.6748], ["Te", "2a", 0.1719, 0, 0.4286], ["Te", "2a", 0.4971, 0, 0.7254], ["Te", "2a", 0.8269, 0, 0.0819]], "relaxed_in": "r²SCAN+rVV10", "starting_structure": "a calculated one, made by putting other elements into a structure from the Materials Project or the Crystallography Open Database and relaxing it with the learned potential PET-OMat"}, "ground_state": {"method": "r²SCAN+rVV10", "program": "our DFT code", "energy_above_hull_meV_per_atom": 17, "magnetic_order": "none"}, "notes_on_the_results": {"notes": ["Aligned by the mean electrostatic potential, HSE06's valence-band top lies 0.27 eV below r²SCAN+rVV10's, and its conduction-band bottom 0.22 eV above r²SCAN+rVV10's, whose gap is 0.49 eV with the supercell's settings. These values leave out spin–orbit coupling, which narrows the ground state's gap by 0.11 eV. Unless it is said below, a deep level stays put while those edges move, so its depth changes by that edge's shift.", "The level (0/−1) is shallow: no deeper state of its hole was found by a search that began in PBEsol, and a hydrogen-like model with a calculated band mass of 0.29 free-electron masses binds it by roughly 0.033 eV.", "At a charge of −1, it has 4 Te at 2.56 to 2.68 Å, where Ga had 4 Te at 2.58 to 2.69 Å.", "These energies put the crystal 17 meV per atom above its competing phases of other formulas, which is within the functional's error, so it is taken as level with them, which narrows the chemical potentials' range or fixes them.", "With the Fermi level at the valence-band top, the formation energy is 1.15 eV at a charge of +1. By these runs that charge is never stable, and in a larger cell the defect may not keep it.", "With the Fermi level less than 0.63 eV below the conduction-band bottom its energy is below zero, so it would form until it had pushed the Fermi level back."]}, "run_times": {"this_property": ["Our DFT code, r²SCAN single point, 2 runs (6 atoms): 7 s (48 k-points) and 25 s (192 k-points) on 4 vCPUs (Intel Xeon).", "Our DFT code, r²SCAN single point with band energies, 3 runs (6 atoms, 135 k-points): from 12 s (bands at 4 k-points) to 43 s (bands at 204 k-points) on 4 vCPUs (Intel Xeon 6975P-C), summing to 71 s.", "Our DFT code, HSE06 single point with band energies (6 atoms, 100 k-points, bands at 3 k-points): 87 s on 16 vCPUs (AMD EPYC).", "Our DFT code, HSE06 single point (6 atoms, 100 k-points): 37 s on 16 vCPUs (AMD EPYC 9R45).", "Our DFT code, r²SCAN DFPT permittivity and Born charges with their ground state (6 atoms, 48 k-points): 2.8 min on 4 vCPUs (AMD EPYC 9R45).", "Our DFT code, r²SCAN DFPT Γ-point phonons with their ground state (6 atoms, 48 k-points): 9.1 min on 4 vCPUs (AMD EPYC 9R45).", "pydefect, finite-size charge corrections, 9 runs: 2 s each on 4 vCPUs, summing to 18 s.", "Its runs, timed or not, include those on the perfect crystal, and any on an element, but not those behind its hull of competing phases."]}}